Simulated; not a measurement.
{"formula": "CsTlVCl6", "space_group": "C2", "property": "electric field gradients and quadrupole couplings", "method": {"name": "r²SCAN+U+rVV10 (U = 1 eV on V)", "program": "dft", "known_error": "In our tests on 74 crystals, none a known magnet or with a U, 83 quadrupole couplings lay typically 10% from the measured ones, but small ones can be far off, and in four salts with nearly degenerate d orbitals Fe's Mössbauer splittings were mostly 1.6 to 3 times too large."}, "notes": ["The gradients are for atoms at rest. Vzz is the tensor's principal value of largest size. A coupling is the size of eQVzz/h, for the isotope's tabulated quadrupole moment Q (Stone, IAEA, INDC(NDS)-0833, 2021). A site's number counts its element's sites in the structure's order.", "Spin–orbit coupling is left out, which can move the gradients at and beside Tl. In our tests it moved some heavy elements' by next to nothing, and Bi's in Bi₂Se₃ by over half.", "We haven't compared a gradient at Tl with measurement, so the known error doesn't cover it.", "The gradients are those of the magnetic state, whose order, uneven filling of the orbitals or slight distortion can give a site a gradient or an asymmetry that the structure's symmetry forbids. Where it makes a site's atoms differ, the largest is given. An NQR line leaves out the hyperfine field of that order, which would split it.", "The remaining notes are on the crystal's structure and ground state.", "In our tests on five chlorides and bromides, the gap in r²SCAN with a U was up to 1.5 eV too narrow.", "r²SCAN+U+rVV10 can choose the wrong magnetic order, or give one to a crystal that really has none.", "A U can give moments to a compound with one d electron that really has none, as it does the metal SrVO₃, and VO₂, whose ions really pair.", "With a U, an order of the d orbitals can distort a crystal far more than it really does."], "caution": "Some of these results are doubtful; see the notes after them.", "structure": {"cell": {"a": 8.026, "b": 10.474, "c": 6.823, "beta": 95.42}, "sites": [["Cs", "2a", 0, 0, 0], ["Tl", "2b", 0, 0.7393, 0.5], ["V", "2b", 0, 0.3367, 0.5], ["Cl", "4c", 0.1565, 0.4943, 0.6692], ["Cl", "4c", 0.1655, 0.1869, 0.6712], ["Cl", "4c", 0.1799, 0.3338, 0.2471]], "relaxed_in": "r²SCAN+U+rVV10 (U = 1 eV on V)", "starting_structure": "a calculated one from the Alexandria database"}, "values": {"sites": {"Cs": {"Vzz_1e21_V_per_m2": 5.07, "asymmetry": 0.56, "isotope": "133Cs", "quadrupole_coupling_size_MHz": 0.421, "highest_NQR_line_MHz": 0.087}, "Tl": {"Vzz_1e21_V_per_m2": -11.4, "asymmetry": 0.84}, "V": {"Vzz_1e21_V_per_m2": 8.67, "asymmetry": 0.06, "isotope": "51V", "quadrupole_coupling_size_MHz": 10.9, "highest_NQR_line_MHz": 2.34}, "Cl1": {"Vzz_1e21_V_per_m2": 10.5, "asymmetry": 0.63, "Vzz_axis": "towards a neighbouring V", "isotope": "35Cl", "quadrupole_coupling_size_MHz": 20.7, "highest_NQR_line_MHz": 11.0}, "Cl2": {"Vzz_1e21_V_per_m2": 10.1, "asymmetry": 0.45, "Vzz_axis": "towards a neighbouring V", "isotope": "35Cl", "quadrupole_coupling_size_MHz": 20.0, "highest_NQR_line_MHz": 10.3}, "Cl3": {"Vzz_1e21_V_per_m2": 11.3, "asymmetry": 0.62, "Vzz_axis": "towards a neighbouring V", "isotope": "35Cl", "quadrupole_coupling_size_MHz": 22.3, "highest_NQR_line_MHz": 11.9}}}, "ground_state": {"method": "r²SCAN+U+rVV10", "program": "dft", "energy_above_hull_meV_per_atom": 114, "magnetic_order": "ferromagnetic", "kind_of_order_is_decided_in_this_method": false}, "notes_on_the_results": {"notes": ["By Löwdin's projections, Cl1's p orbital along the axis of Vzz holds 1.68 electrons, and the two across it 1.85 each on average; Cl2's p orbital along the axis of Vzz holds 1.69 electrons, and the two across it 1.84 each on average; Cl3's p orbital along the axis of Vzz holds 1.69 electrons, and the two across it 1.87 each on average. These counts move charge from anions to cations, so they compare only between sites with like neighbours, and to about 0.03 electron. In our tests an imbalance of under 0.2 electron followed the gradient poorly.", "Where the asymmetry is near 1, Vzz's sign and axis say little.", "The remaining notes are on the crystal's structure and ground state.", "The crystal's relaxation moved far from the starting structure.", "The crystal's relaxation began in space group P312 with 9 atoms in the primitive cell, and didn't keep that symmetry.", "The magnetic order is undecided, since the lowest states are too close to rank with confidence.", "The electrons with a U may settle in several states, and this is the lowest that a search found in this cell."]}, "run_times": {"this_property": ["r²SCAN+U+rVV10 single point with electric field gradients (9 atoms, 144 k-points, spin-polarised): 12 s on 16 vCPUs (AMD EPYC).", "r²SCAN+U+rVV10 single point (9 atoms, 144 k-points, spin-polarised): 36 s on 16 vCPUs (Intel Xeon).", "Together these used 13 vCPU-minutes."]}}